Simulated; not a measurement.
{"material": "amorphous Mg₀.₈Si₀.₂O₀.₇₃N₀.₃₁ on monolayer MoS₂", "family": "amorphous insulators on monolayer channels", "design": {"channel": "MoS2", "host": "Mg", "guest": "Si", "share": 0.2, "nitrogen": 0.3}, "what": "one periodic stack of amorphous Mg₀.₈Si₀.₂O₀.₇₃N₀.₃₁ and monolayer MoS₂, with two interfaces", "formula": "Mg58Mo12H8N24O56S24Si15", "method": "A stack is periodic, with one perfect trigonal prismatic sheet of 12 formula units between the two faces of a film of the insulator. The film was melted and quenched alone by the learned potential PET-MAD, with every mass set to 25 u, and four hydrogens on each face, which extra anions balance (two H₂O in an oxide). Restraints kept it within 21 Å, the anions apart, and each hydrogen on an anion near its face. That potential, with D3's dispersion, laid the sheet on the film and set the stack's height. Then r²SCAN+rVV10 relaxed its atoms for up to about eight steps at Γ, and r²SCAN at one other k-point lined up the sheet and the film's middle by the potentials at their atoms. The insulator's edges are medians over 6 cells of the glass alone, which PET-MAD quenched and r²SCAN relaxed. They are from PBE0 with 1/ε∞ of exact exchange, in one snapshot of PET-MAD's zero-point and 300 K vibrations. The sheet is cut from the 2H crystal, as r²SCAN+rVV10 relaxes that. Its edges are the free sheet's in HSE06, each moved as spin–orbit coupling moves r²SCAN's. The code is our DFT code, but for the crystal, the spin–orbit shifts and the glass's ε∞, which are VASP's.", "check_against_measurements": {"summary": "This method failed its check, against 20 barriers for holes by photoemission on MoS₂ and WS₂ of one or more layers. A change of insulator was 1.31 eV off (root mean square), where 0.5 was allowed and predicting no change gives 1.28. The values were 1.0 eV off, and the worst, one each of TiO₂ and ZnO, 2.5 eV. Three changes of channel on silica were 0.95 eV off, against 0.57. Six conduction edges by internal photoemission were from 0.4 eV too low to 1.4 eV too high. These figures are from before hydrogen was tethered to the anions in the melt. The channel's gap, which the barrier for electrons subtracts, is unchecked, as are the density, the permittivity and the bonds.", "properties": {}}, "caveats": ["The barriers rest on the dipoles of the film's faces, which the potential and the assumed amount of hydrogen set, and the standard errors leave that out. The potential feels no long-range field, and nothing keeps a film unpolarised. So a stack's barriers are for the film's middle, between faces whose own can differ by 2 eV. An insulator that is grown on a sheet may meet it quite differently, and its screening of the sheet's gap isn't included.", "A stack has a gap if r²SCAN gives it over 0.3 eV at its one k-point. The others are averaged in, and the mean is unsound if they are the majority.", "By our own rule, a cell is partly crystallised if its cations' strongest Bragg peak is over half a perfect crystal's. Glassy ones have 0.15 to 0.4 of it, and some lie between.", "The hybrid's gaps of these glasses can miss those of real films by about 2 eV either way. Silica's is 9.9 eV against a measured 8.9 (Afanas'ev and Stesmans, 2000).", "The quick quench leaves defects in some films, such as molecules of water, or silicon with under four anions."], "this_stack": {"electron_barrier_ev": null, "hole_barrier_ev": null, "r2scan_gap_at_one_k_point_ev": 0.138}, "mean_of_all_stacks": {"electron_barrier_ev": null, "hole_barrier_ev": null, "percent_with_a_gap": 31.25}, "partly_crystallised": false, "strongest_bragg_peak_of_the_cations": 0.189, "closest_pair_across_without_hydrogen": {"atoms": "S–O", "angstrom": 2.94}, "hydrogens_on_no_anion": 0, "oxygens_with_two_or_more_hydrogens": 0, "silicons_with_under_four_anions": 1, "quench_ps": 15.3, "structure_from_learned_potential": {"lattice_angstrom": [[11.0, 0.0, 0.0], [-5.5, 9.526, 0.0], [0.0, 0.0, 26.329]], "sites_fractional": [["Mo", 0.1507, 0.6522, 0.0582], ["S", 0.8182, 0.3185, 0.001], ["S", 0.8185, 0.3197, 0.1172], ["Mo", 0.315, 0.9841, 0.0571], ["S", 0.9839, 0.6534, 0.9996], ["S", 0.9848, 0.6539, 0.1173], ["Mo", 0.1497, 0.1525, 0.0581], ["S", 0.8163, 0.8186, 0.9993], ["S", 0.8168, 0.8186, 0.1177], ["Mo", 0.3171, 0.4857, 0.0583], ["S", 0.983, 0.1527, 0.9995], ["S", 0.9843, 0.1521, 0.1177], ["Mo", 0.484, 0.8181, 0.0587], ["S", 0.1502, 0.4852, 0.9992], ["S", 0.1514, 0.4867, 0.1175], ["Mo", 0.4831, 0.3197, 0.0576], ["S", 0.147, 0.9849, 0.9987], ["S", 0.1502, 0.9859, 0.1169], ["Mo", 0.6503, 0.6519, 0.0585], ["S", 0.3163, 0.3191, 0.9988], ["S", 0.3171, 0.3189, 0.1167], ["Mo", 0.8175, 0.9854, 0.0587], ["S", 0.4843, 0.6522, 0.9995], ["S", 0.4839, 0.652, 0.1177], ["Mo", 0.6496, 0.1506, 0.0586], ["S", 0.318, 0.8176, 0.9989], ["S", 0.3172, 0.8199, 0.117], ["Mo", 0.8174, 0.4866, 0.0588], ["S", 0.4843, 0.1527, 0.9991], ["S", 0.4791, 0.1506, 0.1156], ["Mo", 0.9828, 0.819, 0.0583], ["S", 0.6515, 0.4865, 0.999], ["S", 0.6493, 0.4848, 0.1174], ["Mo", 0.9857, 0.3189, 0.0589], ["S", 0.6507, 0.9834, 0.0002], ["S", 0.6503, 0.9851, 0.1179], ["O", 0.5177, 0.331, 0.8288], ["N", 0.5649, 0.7084, 0.6979], ["N", 0.8068, 0.7385, 0.5811], ["Mg", 0.9859, 0.801, 0.6395], ["N", 0.4497, 0.8236, 0.619], ["Mg", 0.8147, 0.6454, 0.7509], ["N", 0.7088, 0.9157, 0.5421], ["Mg", 0.5164, 0.6358, 0.3735], ["Mg", 0.6501, 0.7085, 0.5236], ["O", 0.4556, 0.0514, 0.5245], ["Mg", 0.1479, 0.5853, 0.7363], ["O", 0.8473, 0.829, 0.7603], ["N", 0.6403, 0.9168, 0.7966], ["Mg", 0.7705, 0.836, 0.8265], ["O", 0.8138, 0.1312, 0.4211], ["N", 0.1744, 0.1222, 0.8075], ["Mg", 0.0478, 0.9602, 0.755], ["N", 0.3935, 0.3477, 0.3536], ["Mg", 0.175, 0.324, 0.4686], ["Mg", 0.8409, 0.5929, 0.8659], ["Mg", 0.8024, 0.0743, 0.2926], ["O", 0.4579, 0.554, 0.5326], ["Mg", 0.4789, 0.418, 0.4788], ["Mg", 0.7064, 0.5112, 0.5778], ["Mg", 0.7723, 0.7687, 0.3108], ["Mg", 0.0891, 0.9621, 0.2992], ["O", 0.9463, 0.0963, 0.7251], ["O", 0.6138, 0.9682, 0.254], ["N", 0.6384, 0.1664, 0.6035], ["Mg", 0.3964, 0.0111, 0.3586], ["N", 0.903, 0.5516, 0.7934], ["O", 0.6998, 0.5994, 0.4716], ["Mg", 0.0791, 0.2315, 0.5642], ["O", 0.0189, 0.4078, 0.432], ["Si", 0.8297, 0.9069, 0.5805], ["N", 0.9218, 0.0052, 0.8646], ["O", 0.1706, 0.9317, 0.4874], ["Mg", 0.3297, 0.9094, 0.7366], ["O", 0.1167, 0.7921, 0.5947], ["O", 0.7497, 0.3581, 0.6979], ["N", 0.9006, 0.8772, 0.4322], ["Mg", 0.2282, 0.6913, 0.3481], ["O", 0.2565, 0.2823, 0.5276], ["Mg", 0.3011, 0.584, 0.5691], ["N", 0.2153, 0.0277, 0.3643], ["O", 0.1276, 0.8238, 0.7603], ["O", 0.6234, 0.4872, 0.7528], ["O", 0.423, 0.5136, 0.7955], ["Mg", 0.4142, 0.6455, 0.4727], ["Mg", 0.4957, 0.14, 0.857], ["Si", 0.0598, 0.7027, 0.8054], ["O", 0.9882, 0.0037, 0.5539], ["Si", 0.2725, 0.3951, 0.3751], ["Si", 0.5447, 0.8629, 0.3028], ["Mg", 0.6904, 0.1889, 0.3673], ["Mg", 0.6259, 0.9466, 0.4197], ["O", 0.3758, 0.2153, 0.445], ["O", 0.9085, 0.5239, 0.2346], ["Si", 0.7395, 0.7293, 0.4286], ["O", 0.3728, 0.1678, 0.5915], ["O", 0.1053, 0.2115, 0.639], ["Mg", 0.7254, 0.3648, 0.7723], ["Si", 0.62, 0.049, 0.7692], ["O", 0.3786, 0.3783, 0.2433], ["Mg", 0.1187, 0.9702, 0.8703], ["O", 0.3263, 0.5488, 0.6444], ["O", 0.0277, 0.5426, 0.6768], ["O", 0.3123, 0.0328, 0.89], ["O", 0.7635, 0.2033, 0.7867], ["Mg", 0.2761, 0.1426, 0.6615], ["Mg", 0.4955, 0.0584, 0.2547], ["O", 0.8518, 0.2628, 0.3156], ["O", 0.0353, 0.5894, 0.3241], ["O", 0.1687, 0.641, 0.8112], ["N", 0.0711, 0.4168, 0.5768], ["O", 0.9631, 0.6103, 0.5064], ["Mg", 0.1237, 0.4122, 0.6524], ["Mg", 0.0443, 0.5906, 0.5736], ["Mg", 0.4193, 0.3804, 0.5766], ["N", 0.1493, 0.2315, 0.3983], ["O", 0.6172, 0.2246, 0.2155], ["O", 0.3426, 0.7342, 0.7188], ["O", 0.7591, 0.4941, 0.3065], ["N", 0.6658, 0.1519, 0.8924], ["N", 0.5797, 0.3418, 0.5296], ["O", 0.9466, 0.7612, 0.2885], ["Mg", 0.0123, 0.8071, 0.531], ["O", 0.8465, 0.636, 0.6784], ["O", 0.7975, 0.289, 0.4976], ["O", 0.0257, 0.7712, 0.8553], ["O", 0.1914, 0.759, 0.4122], ["Mg", 0.7875, 0.0949, 0.8519], ["Si", 0.5552, 0.4882, 0.8087], ["Mg", 0.781, 0.4639, 0.4752], ["Mg", 0.7396, 0.9075, 0.7238], ["N", 0.5523, 0.7138, 0.3017], ["Mg", 0.3965, 0.241, 0.287], ["N", 0.6007, 0.7598, 0.4385], ["Mg", 0.8391, 0.3067, 0.572], ["Si", 0.0497, 0.1454, 0.8361], ["O", 0.495, 0.0176, 0.4236], ["O", 0.6527, 0.9732, 0.347], ["Mg", 0.4777, 0.7149, 0.7699], ["Mg", 0.653, 0.9949, 0.6308], ["O", 0.3623, 0.0274, 0.6773], ["Mg", 0.4803, 0.4744, 0.6977], ["O", 0.2654, 0.0519, 0.2525], ["Mg", 0.2323, 0.3413, 0.7704], ["N", 0.5407, 0.1905, 0.3176], ["Si", 0.4275, 0.7109, 0.6669], ["O", 0.6804, 0.6188, 0.8418], ["Si", 0.9876, 0.0715, 0.6684], ["Mg", 0.8803, 0.9984, 0.4893], ["O", 0.9005, 0.4674, 0.8943], ["N", 0.2447, 0.5061, 0.3404], ["Mg", 0.5534, 0.1946, 0.4623], ["Si", 0.8989, 0.2635, 0.4607], ["O", 0.3504, 0.4766, 0.4318], ["Si", 0.2843, 0.188, 0.3908], ["O", 0.848, 0.4764, 0.6055], ["N", 0.3108, 0.7202, 0.5097], ["Mg", 0.3827, 0.5304, 0.2804], ["Si", 0.8655, 0.4962, 0.6674], ["Mg", 0.2755, 0.1156, 0.516], ["Mg", 0.5779, 0.1687, 0.6772], ["O", 0.6437, 0.0385, 0.7065], ["Mg", 0.0192, 0.4114, 0.3492], ["Mg", 0.6883, 0.6792, 0.6476], ["O", 0.3896, 0.8527, 0.314], ["Mg", 0.7328, 0.3225, 0.2729], ["O", 0.6882, 0.3406, 0.4147], ["O", 0.7029, 0.6431, 0.374], ["Mg", 0.5029, 0.8836, 0.5443], ["Mg", 0.9599, 0.0518, 0.3831], ["Mg", 0.323, 0.8899, 0.4693], ["Mg", 0.1169, 0.613, 0.4665], ["O", 0.0735, 0.9832, 0.6776], ["Mg", 0.3739, 0.1888, 0.7758], ["O", 0.9842, 0.2044, 0.4945], ["Mg", 0.3125, 0.9013, 0.6178], ["Mg", 0.0261, 0.4585, 0.8437], ["N", 0.042, 0.2893, 0.8265], ["Si", 0.9192, 0.6024, 0.2907], ["Mg", 0.0929, 0.8742, 0.4189], ["O", 0.1259, 0.4012, 0.7278], ["O", 0.3389, 0.2825, 0.7183], ["O", 0.5612, 0.4792, 0.6299], ["Si", 0.527, 0.189, 0.5659], ["N", 0.8281, 0.9638, 0.6415], ["Mg", 0.616, 0.4036, 0.3588], ["N", 0.4823, 0.078, 0.7792], ["Mg", 0.9469, 0.2574, 0.7551], ["O", 0.9152, 0.9863, 0.3119], ["H", 0.6526, 0.2322, 0.1818], ["H", 0.3841, 0.375, 0.2069], ["H", 0.9882, 0.5517, 0.213], ["H", 0.2448, 0.0558, 0.2171], ["H", 0.731, 0.2546, 0.9018], ["H", 0.9035, 0.4478, 0.9297], ["H", 0.636, 0.1026, 0.9266], ["H", 0.3198, 0.9865, 0.9199]]}, "structure_after_r2scan": {"lattice_angstrom": [[11.0, 0.0, 0.0], [-5.5, 9.526, 0.0], [0.0, 0.0, 26.329]], "sites_fractional": [["Mo", 0.1217, 0.6572, 0.0601], ["S", 0.7883, 0.3233, 0.0024], ["S", 0.7909, 0.3251, 0.1194], ["Mo", 0.2889, 0.9908, 0.0595], ["S", 0.9549, 0.6576, 0.0009], ["S", 0.9561, 0.6589, 0.1195], ["Mo", 0.1218, 0.1569, 0.0595], ["S", 0.788, 0.8236, 0.0009], ["S", 0.7893, 0.8236, 0.1198], ["Mo", 0.2892, 0.4907, 0.0601], ["S", 0.9545, 0.1568, 0.0006], ["S", 0.9566, 0.1571, 0.1196], ["Mo", 0.4549, 0.8225, 0.061], ["S", 0.1225, 0.4905, 0.0009], ["S", 0.1227, 0.4911, 0.1196], ["Mo", 0.456, 0.3235, 0.0598], ["S", 0.1216, 0.99, 0.0001], ["S", 0.1225, 0.9911, 0.119], ["Mo", 0.6222, 0.6569, 0.0606], ["S", 0.2894, 0.3242, 0.0004], ["S", 0.2885, 0.323, 0.1186], ["Mo", 0.7894, 0.9903, 0.0605], ["S", 0.4561, 0.6573, 0.0012], ["S", 0.4551, 0.6558, 0.1201], ["Mo", 0.6216, 0.1565, 0.0609], ["S", 0.2894, 0.8231, 0.0009], ["S", 0.288, 0.8243, 0.1196], ["Mo", 0.7893, 0.4914, 0.0608], ["S", 0.4571, 0.1575, 0.0008], ["S", 0.4534, 0.1564, 0.1192], ["Mo", 0.9552, 0.8241, 0.0599], ["S", 0.6233, 0.4912, 0.0009], ["S", 0.6218, 0.4897, 0.1199], ["Mo", 0.9564, 0.3237, 0.0604], ["S", 0.6212, 0.9882, 0.0023], ["S", 0.6223, 0.9895, 0.12], ["O", 0.5176, 0.3304, 0.8315], ["N", 0.5727, 0.7087, 0.6985], ["N", 0.8173, 0.7411, 0.5804], ["Mg", 0.9934, 0.8016, 0.6382], ["N", 0.4583, 0.8246, 0.619], ["Mg", 0.8216, 0.6462, 0.7506], ["N", 0.7182, 0.9171, 0.5403], ["Mg", 0.5231, 0.6287, 0.3737], ["Mg", 0.6602, 0.7106, 0.522], ["O", 0.462, 0.0549, 0.5236], ["Mg", 0.1576, 0.5856, 0.7357], ["O", 0.8539, 0.8289, 0.7622], ["N", 0.6487, 0.9196, 0.7974], ["Mg", 0.7756, 0.8372, 0.8279], ["O", 0.8208, 0.1329, 0.419], ["N", 0.1813, 0.1261, 0.8073], ["Mg", 0.0531, 0.9618, 0.7544], ["N", 0.3979, 0.353, 0.3528], ["Mg", 0.1814, 0.3275, 0.469], ["Mg", 0.8494, 0.5953, 0.8652], ["Mg", 0.8034, 0.0688, 0.2918], ["O", 0.4677, 0.5564, 0.5317], ["Mg", 0.4871, 0.4203, 0.4783], ["Mg", 0.7152, 0.5142, 0.577], ["Mg", 0.7744, 0.7647, 0.3093], ["Mg", 0.0901, 0.9549, 0.2979], ["O", 0.9531, 0.0949, 0.7254], ["O", 0.616, 0.9594, 0.2523], ["N", 0.6449, 0.1667, 0.6029], ["Mg", 0.3969, 0.0039, 0.36], ["N", 0.911, 0.5534, 0.7939], ["O", 0.7097, 0.6004, 0.4702], ["Mg", 0.087, 0.2316, 0.5639], ["O", 0.0238, 0.4093, 0.4308], ["Si", 0.8382, 0.9091, 0.5795], ["N", 0.932, 0.0043, 0.8668], ["O", 0.1783, 0.9343, 0.4862], ["Mg", 0.3371, 0.911, 0.7369], ["O", 0.1256, 0.7927, 0.5941], ["O", 0.758, 0.3596, 0.6969], ["N", 0.9087, 0.8785, 0.4305], ["Mg", 0.2291, 0.6864, 0.3458], ["O", 0.2651, 0.2843, 0.5267], ["Mg", 0.3125, 0.5885, 0.5693], ["N", 0.2226, 0.0331, 0.3617], ["O", 0.1351, 0.827, 0.7613], ["O", 0.6307, 0.4853, 0.755], ["O", 0.4303, 0.5151, 0.7964], ["Mg", 0.4228, 0.6482, 0.4722], ["Mg", 0.5011, 0.1419, 0.8571], ["Si", 0.0689, 0.7043, 0.8057], ["O", 0.9975, 0.0075, 0.5537], ["Si", 0.2718, 0.3949, 0.3749], ["Si", 0.5468, 0.8539, 0.3014], ["Mg", 0.6899, 0.184, 0.3671], ["Mg", 0.635, 0.9454, 0.4188], ["O", 0.3842, 0.2175, 0.4437], ["O", 0.931, 0.5309, 0.2311], ["Si", 0.7486, 0.7291, 0.4269], ["O", 0.381, 0.1707, 0.5914], ["O", 0.1108, 0.2125, 0.6393], ["Mg", 0.7353, 0.3672, 0.771], ["Si", 0.6265, 0.0506, 0.7697], ["O", 0.371, 0.3595, 0.2438], ["Mg", 0.1252, 0.9704, 0.8686], ["O", 0.3333, 0.5501, 0.6448], ["O", 0.0355, 0.5414, 0.6767], ["O", 0.3171, 0.028, 0.8912], ["O", 0.7699, 0.2058, 0.7864], ["Mg", 0.2829, 0.1436, 0.6609], ["Mg", 0.4852, 0.0412, 0.2577], ["O", 0.8497, 0.2576, 0.3133], ["O", 0.031, 0.5851, 0.3247], ["O", 0.1771, 0.6419, 0.8111], ["N", 0.081, 0.4191, 0.5756], ["O", 0.974, 0.6128, 0.5044], ["Mg", 0.1312, 0.4124, 0.6523], ["Mg", 0.0539, 0.5924, 0.5715], ["Mg", 0.4281, 0.3828, 0.5762], ["N", 0.1542, 0.2313, 0.399], ["O", 0.6164, 0.1977, 0.2124], ["O", 0.3509, 0.7364, 0.7189], ["O", 0.7569, 0.4879, 0.2991], ["N", 0.6748, 0.1577, 0.8927], ["N", 0.5874, 0.3442, 0.5292], ["O", 0.9468, 0.7559, 0.2856], ["Mg", 0.0217, 0.8084, 0.5302], ["O", 0.8554, 0.6373, 0.6783], ["O", 0.8021, 0.2894, 0.4961], ["O", 0.0364, 0.7708, 0.8566], ["O", 0.2044, 0.767, 0.4095], ["Mg", 0.7991, 0.1025, 0.8511], ["Si", 0.5607, 0.4878, 0.8106], ["Mg", 0.7906, 0.4671, 0.4733], ["Mg", 0.7472, 0.9084, 0.7244], ["N", 0.5521, 0.7035, 0.301], ["Mg", 0.3883, 0.2254, 0.2902], ["N", 0.6087, 0.7574, 0.4368], ["Mg", 0.8452, 0.3072, 0.5707], ["Si", 0.055, 0.1454, 0.8365], ["O", 0.5064, 0.0206, 0.4227], ["O", 0.6542, 0.9648, 0.3456], ["Mg", 0.4858, 0.717, 0.7702], ["Mg", 0.6606, 0.9965, 0.6314], ["O", 0.3691, 0.0282, 0.6775], ["Mg", 0.4904, 0.4757, 0.6978], ["O", 0.2705, 0.0365, 0.2515], ["Mg", 0.2415, 0.3414, 0.7697], ["N", 0.5402, 0.1846, 0.3172], ["Si", 0.4358, 0.712, 0.6671], ["O", 0.6856, 0.6185, 0.8441], ["Si", 0.9935, 0.0712, 0.6681], ["Mg", 0.8903, 0.0003, 0.4883], ["O", 0.9098, 0.4716, 0.8957], ["N", 0.2374, 0.498, 0.338], ["Mg", 0.5638, 0.1977, 0.4619], ["Si", 0.9047, 0.2642, 0.4594], ["O", 0.3528, 0.4806, 0.4304], ["Si", 0.2906, 0.1916, 0.3904], ["O", 0.8574, 0.4791, 0.6045], ["N", 0.3183, 0.7225, 0.5091], ["Mg", 0.3834, 0.5144, 0.2825], ["Si", 0.8742, 0.4977, 0.6664], ["Mg", 0.2844, 0.1175, 0.5154], ["Mg", 0.5847, 0.1703, 0.6764], ["O", 0.6497, 0.0397, 0.7071], ["Mg", 0.0158, 0.4059, 0.3484], ["Mg", 0.6961, 0.6827, 0.6467], ["O", 0.3924, 0.8493, 0.311], ["Mg", 0.7224, 0.3066, 0.2719], ["O", 0.6957, 0.3428, 0.4126], ["O", 0.7125, 0.6405, 0.3724], ["Mg", 0.5127, 0.8878, 0.5442], ["Mg", 0.9664, 0.0518, 0.3816], ["Mg", 0.3323, 0.8935, 0.4694], ["Mg", 0.1271, 0.6169, 0.4638], ["O", 0.0796, 0.9831, 0.6771], ["Mg", 0.3817, 0.19, 0.7756], ["O", 0.9899, 0.2064, 0.4938], ["Mg", 0.3208, 0.9018, 0.6181], ["Mg", 0.0297, 0.4593, 0.8425], ["N", 0.038, 0.2846, 0.8281], ["Si", 0.9204, 0.5972, 0.2877], ["Mg", 0.1009, 0.8783, 0.4178], ["O", 0.133, 0.4005, 0.7285], ["O", 0.3479, 0.2837, 0.718], ["O", 0.5705, 0.4818, 0.6297], ["Si", 0.5345, 0.1916, 0.5653], ["N", 0.8345, 0.9643, 0.641], ["Mg", 0.6229, 0.4055, 0.3565], ["N", 0.4881, 0.078, 0.7802], ["Mg", 0.9531, 0.2566, 0.7546], ["O", 0.9195, 0.9834, 0.3104], ["H", 0.6603, 0.1624, 0.1898], ["H", 0.3689, 0.3512, 0.2075], ["H", 0.0232, 0.55, 0.2214], ["H", 0.2518, 0.0417, 0.216], ["H", 0.74, 0.2615, 0.9007], ["H", 0.9177, 0.455, 0.931], ["H", 0.6465, 0.1108, 0.9273], ["H", 0.3174, 0.955, 0.9114]]}, "definitions": "The barrier for holes is the channel's valence edge less the insulator's, and that for electrons is the insulator's conduction edge less the channel's. By our own rule, the glass's valence edge passes over one filled level for every 20 anions, which in oxides usually puts it 0.2 to 0.7 eV under the highest, and with nitrogen can put it further. Its conduction edge passes over up to as many empty levels that are spread over fewer than ten atoms.", "notes_on_the_results": {"why_null": "Most of this design's stacks have no gap, so charge can cross their interfaces and pin the line-up. The mean barriers are left null, as are those of each stack with no gap."}, "run_times": ["r²SCAN and HSE06 on the channel in our DFT code, 2 runs (3 to 12 atoms): 8 to 30 s each on 16 vCPUs (AMD EPYC, Intel Xeon).", "melt, quench and vibrations of the glass with PET-MAD, 6 runs (133 atoms): 2,337 to 3,149 s each on 4 vCPUs (AMD EPYC).", "r²SCAN relaxation of the glass in our DFT code, 6 runs (133 atoms): 149 to 361 s each on 16 vCPUs (AMD EPYC, Intel Xeon).", "levels of the glass in our DFT code, once with HSE06 and twice with dielectric-dependent PBE0, 6 runs (133 atoms): 225 to 472 s each on 16 vCPUs (AMD EPYC, Intel Xeon).", "melt and quench of the film with PET-MAD, 16 runs (161 atoms): 2,232 to 3,647 s each on 4 vCPUs (AMD EPYC).", "relaxation of the sheet on the film with PET-MAD and D3, 16 runs (197 atoms): 511 to 706 s each on 4 vCPUs (AMD EPYC).", "r²SCAN+rVV10 relaxation of the stack in our DFT code, 16 runs (197 atoms): 86 to 236 s each on 16 vCPUs (AMD EPYC, Intel Xeon)."]}